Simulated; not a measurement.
{"material": "amorphous SiO₂/largely crystalline HfO₂ with an oxide layer of 50% Be and 50% Ga", "family": "dipole layers between amorphous silica and largely crystalline hafnia", "design": {"dopant": "Be", "codopant": "Ga", "share": 50}, "added_cations_1e14_per_cm2": {"Be": 3.63, "Ga": 3.63}, "method": "Learned potentials made this structure. NEP89 quenched the two films, and PET-MAD relaxed them, and then, with every mass set to 25 u, melted the middle of the stack at 5000 K, held it at 3200 K for 4.5 ps, cooled it to 1400 K in 9 ps and then to 100 K, and relaxed it. r²SCAN at 500 eV (PAW, Γ point, dipole correction) then relaxed it for up to 12 steps, towards 0.12 eV/Å. Atoms tagged 0 stayed where the potentials put them, and those tagged 2 moved as one body. The undoped stacks' and crystalline oxides' values were calculated beforehand in the DFT code, with the same PAW files. A threshold shift is the vacuum step of a blank, which is the same stack with a layer of HfO₂, less this stack's.", "check_against_measurements": "This method missed its check: for six elements, differences between mean shifts were 0.32 V off, where 0.25 was allowed and predicting no change gives 0.44. That supports a large change's direction, and not its size. The other quantities are unchecked. No measured shift was compared for Be. No measured shift was compared for Ga.", "limits": "There is no silicon channel, gate metal or fixed charge, and the layer was put at the interface by hand. The potentials have no explicit long-range electrostatics. PET-MAD's energies favour large dipoles more than r²SCAN's do, so it probably exaggerates differences between layers. The slab's free faces can set its gap. The melt's height is fixed by an assumed volume for each oxide, which the added thickness mostly repeats.", "note": "This is one small glass. Its step scatters from glass to glass by 0.6 to 1.2 V, depending on the layer, so only the mean of many is a prediction. A state's shares are as the DFT code divides it among the atoms, and another division would give other shares.", "zero_of_the_shifts": "The blank only adds HfO₂ to HfO₂, which should shift nothing, yet its vacuum step lies 0.26 ± 0.05 V from that of the stack with no layer, for an unknown cause. So the zero of these shifts is unsure by about that much, and those from the blank were mostly more negative than the measured ones.", "threshold_shift_of_all_cells_V": {"mean": 0.03, "standard_error": 0.076, "cells": 126, "mean_from_the_stack_with_no_layer": 0.293}, "r2SCAN": {"vacuum_step_hafnia_less_silica_eV": -0.796, "slab_gap_eV": 3.714, "highest_filled_state_shares": {"Si": 0.0, "O": 0.95, "Hf": 0.05, "Ga": 0.0, "Be": 0.0}, "lowest_empty_state_shares": {"Si": 0.04, "O": 0.54, "Hf": 0.23, "Ga": 0.14, "Be": 0.04}, "threshold_shift_V": -0.73, "largest_force_left_eV_per_angstrom": 0.115, "dopants": {"Be": {"effective_coordination_number": 3.2, "oxygen_bond_angstrom": 1.561, "share_of_its_oxygens_on_Si": 0.31, "share_of_its_oxygens_on_Hf": 0.62}, "Ga": {"effective_coordination_number": 3.89, "oxygen_bond_angstrom": 1.859, "share_of_its_oxygens_on_Si": 0.27, "share_of_its_oxygens_on_Hf": 0.6}}, "Si_O_Si_bridges": 42, "oxygens_on_one_Si": 12, "O_O_bonds": 0}, "structure_from_the_learned_potentials": {"cell_angstrom": [10.5, 10.5, 28.0], "elements": "Si Si O O Si O Si O Si Si O O O O O O Si O O Si O O Si O O O O O Si O O O O Si O O Si Si O O Si O Si Si O O Si Si O O O O O O Si O O O O O O O Si O O Si O Si Si O O Si O O O Hf Hf O Hf Hf O Hf Hf O O O O O O Hf O O O O O O O O O Hf Hf O O O Hf Hf O O O Hf O O O O Hf O Hf O O Hf Hf O Hf Hf Hf Hf O O O O O Hf O Hf O O O O O Hf O O O Hf Ga O Ga Be Ga O O O Be Be O Ga O O O O Be O", "tags": "101011110001111000100001101100000001100111100011101010011100011000010001112212221112122122111221222121121112122221211122121121211122221121211122111111111111111111", "positions_angstrom": [[8.889, 9.482, 13.669], [3.743, 7.962, 6.126], [7.554, 9.152, 12.593], [6.683, 7.696, 8.021], [9.859, 4.907, 10.93], [1.303, 7.872, 9.437], [5.065, 4.05, 13.739], [2.666, 5.583, 9.136], [7.82, 4.75, 7.179], [2.595, 2.684, 7.456], [5.491, 1.182, 6.293], [1.649, 6.178, 14.531], [4.341, 7.906, 13.853], [9.23, 3.269, 14.746], [5.18, 5.216, 12.545], [7.615, 5.301, 8.698], [2.109, 6.927, 8.436], [10.08, 1.79, 8.292], [6.58, 6.831, 10.447], [6.416, 6.373, 8.906], [4.412, 10.348, 8.255], [3.906, 3.559, 7.775], [4.159, 0.345, 6.718], [4.225, 4.842, 14.856], [6.244, 0.947, 12.508], [9.396, 4.462, 7.016], [4.349, 1.132, 10.735], [8.175, 4.378, 16.842], [6.806, 7.455, 6.41], [1.114, 6.364, 7.304], [6.284, 1.548, 8.789], [2.072, 2.208, 8.892], [2.573, 7.153, 5.274], [4.028, 4.717, 8.896], [5.128, 5.672, 8.243], [10.431, 5.256, 12.475], [10.176, 7.81, 9.482], [6.64, 1.864, 7.224], [7.368, 5.939, 6.154], [0.148, 3.697, 10.135], [9.542, 7.266, 15.799], [9.439, 8.234, 14.493], [9.905, 10.466, 11.177], [9.496, 8.738, 6.482], [3.752, 9.564, 5.826], [1.523, 3.654, 6.782], [4.656, 1.281, 12.35], [0.557, 2.235, 9.512], [4.314, 4.27, 10.406], [0.493, 5.216, 5.086], [8.427, 4.383, 11.492], [6.892, 3.44, 6.947], [8.137, 7.479, 16.684], [9.544, 8.254, 8.043], [1.056, 6.641, 5.712], [9.838, 6.319, 10.074], [9.788, 9.028, 10.462], [0.472, 1.045, 10.638], [3.296, 7.754, 7.691], [2.926, 1.389, 6.565], [8.011, 1.134, 6.826], [8.433, 0.657, 11.061], [3.841, 5.403, 11.503], [10.473, 7.84, 5.529], [5.292, 7.533, 5.794], [9.605, 1.288, 6.798], [10.063, 10.273, 6.416], [5.252, 0.489, 9.508], [0.107, 3.94, 6.078], [7.954, 8.522, 5.939], [10.096, 2.412, 5.69], [7.107, 10.434, 11.601], [6.624, 3.858, 14.242], [5.69, 7.42, 17.369], [1.876, 4.034, 21.097], [8.595, 0.533, 22.478], [4.41, 0.398, 18.74], [4.594, 7.538, 20.903], [3.348, 0.535, 22.488], [6.009, 2.284, 21.378], [3.154, 5.807, 19.079], [1.866, 9.216, 17.343], [8.496, 4.83, 13.437], [9.846, 4.037, 20.892], [8.494, 2.384, 18.982], [9.845, 0.536, 20.896], [4.644, 2.288, 22.854], [9.47, 5.764, 15.138], [4.594, 0.538, 20.9], [0.762, 5.785, 21.378], [2.84, 7.406, 17.204], [5.496, 10.433, 16.982], [2.749, 0.835, 17.604], [9.843, 7.536, 20.893], [1.875, 7.537, 21.098], [10.194, 1.252, 16.82], [9.893, 2.287, 22.852], [7.453, 9.286, 22.902], [7.452, 5.781, 22.907], [6.874, 9.083, 17.493], [6.009, 9.285, 21.38], [0.631, 2.358, 19.161], [4.847, 1.953, 15.462], [2.202, 2.285, 22.914], [7.073, 5.878, 17.74], [9.654, 0.756, 18.806], [0.563, 5.587, 19.206], [2.203, 9.286, 22.913], [0.619, 9.724, 18.793], [3.347, 7.535, 22.49], [7.124, 0.535, 21.087], [4.594, 4.042, 20.903], [1.874, 0.535, 21.1], [5.668, 5.783, 19.296], [0.762, 2.284, 21.382], [5.099, 2.259, 19.09], [5.935, 7.221, 12.236], [7.269, 1.756, 16.318], [9.894, 9.281, 22.853], [8.598, 7.531, 22.479], [9.507, 4.061, 18.842], [7.451, 2.282, 22.901], [1.462, 2.402, 17.129], [4.265, 7.455, 18.817], [0.761, 9.284, 21.381], [1.633, 5.749, 17.621], [7.125, 4.035, 21.088], [0.351, 7.512, 16.738], [8.332, 9.894, 18.35], [2.532, 5.104, 12.322], [7.121, 7.533, 21.094], [3.347, 4.035, 22.489], [9.893, 5.782, 22.85], [8.597, 4.032, 22.477], [8.326, 5.626, 19.144], [3.223, 9.208, 18.884], [4.644, 5.786, 22.864], [5.768, 9.259, 19.223], [2.201, 5.786, 22.909], [4.389, 4.149, 18.777], [1.859, 2.144, 15.241], [3.833, 0.234, 13.328], [4.646, 9.287, 22.859], [6.007, 5.782, 21.386], [3.276, 1.079, 15.089], [2.845, 9.742, 15.424], [6.678, 3.441, 16.082], [1.324, 5.507, 13.169], [8.95, 1.6, 15.5], [8.352, 0.09, 14.679], [5.651, 4.416, 17.217], [0.208, 4.187, 17.005], [3.646, 9.292, 14.152], [9.526, 4.366, 15.927], [4.126, 6.952, 11.233], [3.397, 6.416, 14.44], [10.089, 10.091, 12.751], [6.171, 9.901, 10.374], [4.428, 2.784, 12.921], [2.754, 3.926, 17.558], [5.891, 1.119, 16.106], [7.356, 6.419, 13.324]]}, "structure_after_r2SCAN": {"cell_angstrom": [10.5, 10.5, 28.0], "elements": "Si Si O O Si O Si O Si Si O O O O O O Si O O Si O O Si O O O O O Si O O O O Si O O Si Si O O Si O Si Si O O Si Si O O O O O O Si O O O O O O O Si O O Si O Si Si O O Si O O O Hf Hf O Hf Hf O Hf Hf O O O O O O Hf O O O O O O O O O Hf Hf O O O Hf Hf O O O Hf O O O O Hf O Hf O O Hf Hf O Hf Hf Hf Hf O O O O O Hf O Hf O O O O O Hf O O O Hf Ga O Ga Be Ga O O O Be Be O Ga O O O O Be O", "tags": "101011110001111000100001101100000001100111100011101010011100011000010001112212221112122122111221222121121112122221211122121121211122221121211122111111111111111111", "positions_angstrom": [[8.815, 9.284, 13.57], [3.743, 7.962, 6.126], [7.501, 9.093, 12.487], [6.683, 7.696, 8.021], [9.882, 4.912, 10.859], [1.32, 7.906, 9.414], [4.975, 4.029, 13.681], [2.658, 5.575, 9.117], [7.82, 4.75, 7.179], [2.595, 2.684, 7.456], [5.491, 1.182, 6.293], [1.704, 5.865, 14.576], [4.342, 7.856, 13.787], [9.151, 3.015, 14.447], [5.088, 5.18, 12.492], [7.615, 5.301, 8.698], [2.109, 6.927, 8.436], [10.08, 1.79, 8.292], [6.52, 6.828, 10.441], [6.416, 6.373, 8.906], [4.412, 10.348, 8.255], [3.906, 3.559, 7.775], [4.159, 0.345, 6.718], [4.239, 4.86, 14.824], [6.259, 0.941, 12.439], [9.396, 4.462, 7.016], [4.344, 1.166, 10.667], [8.22, 4.201, 16.539], [6.806, 7.455, 6.41], [1.114, 6.364, 7.304], [6.284, 1.548, 8.789], [2.072, 2.208, 8.892], [2.573, 7.153, 5.274], [4.028, 4.717, 8.896], [5.128, 5.672, 8.243], [10.405, 5.183, 12.415], [10.198, 7.838, 9.482], [6.64, 1.864, 7.224], [7.368, 5.939, 6.154], [0.174, 3.722, 10.054], [9.623, 7.079, 15.452], [9.58, 7.98, 14.082], [9.86, 10.507, 11.168], [9.496, 8.738, 6.482], [3.752, 9.564, 5.826], [1.523, 3.654, 6.782], [4.662, 1.283, 12.267], [0.56, 2.243, 9.503], [4.3, 4.233, 10.381], [0.493, 5.216, 5.086], [8.413, 4.376, 11.308], [6.892, 3.44, 6.947], [8.226, 7.329, 16.297], [9.544, 8.254, 8.043], [1.056, 6.641, 5.712], [9.862, 6.344, 10.042], [9.848, 9.031, 10.518], [0.441, 1.083, 10.661], [3.296, 7.754, 7.691], [2.926, 1.389, 6.565], [8.011, 1.134, 6.826], [8.372, 0.616, 10.918], [3.742, 5.349, 11.466], [10.473, 7.84, 5.529], [5.292, 7.533, 5.794], [9.605, 1.288, 6.798], [10.063, 10.273, 6.416], [5.245, 0.495, 9.48], [0.107, 3.94, 6.078], [7.954, 8.522, 5.939], [10.096, 2.412, 5.69], [7.074, 10.393, 11.518], [6.565, 3.767, 14.048], [5.796, 7.308, 16.928], [1.862, 3.872, 20.68], [8.582, 0.371, 22.062], [4.41, 0.2, 18.341], [4.581, 7.377, 20.487], [3.335, 0.374, 22.072], [5.996, 2.123, 20.961], [3.182, 5.697, 18.556], [1.821, 9.048, 16.974], [8.404, 4.714, 13.251], [9.833, 3.876, 20.476], [8.467, 2.222, 18.57], [9.832, 0.374, 20.48], [4.631, 2.127, 22.438], [9.516, 5.554, 14.877], [4.581, 0.377, 20.484], [0.749, 5.624, 20.962], [3.012, 7.183, 16.56], [5.413, 10.233, 16.529], [2.718, 0.646, 17.237], [9.83, 7.375, 20.477], [1.862, 7.376, 20.682], [10.191, 0.997, 16.459], [9.88, 2.126, 22.436], [7.44, 9.124, 22.486], [7.439, 5.619, 22.491], [6.949, 8.986, 16.917], [5.996, 9.124, 20.964], [0.589, 2.176, 18.776], [4.752, 1.904, 15.284], [2.189, 2.124, 22.497], [7.136, 5.76, 17.391], [9.585, 0.573, 18.44], [0.596, 5.396, 18.743], [2.19, 9.124, 22.496], [0.603, 9.58, 18.428], [3.334, 7.374, 22.074], [7.111, 0.373, 20.67], [4.581, 3.881, 20.486], [1.861, 0.374, 20.684], [5.683, 5.667, 18.894], [0.748, 2.123, 20.965], [5.079, 2.07, 18.661], [5.816, 7.145, 12.234], [7.212, 1.552, 15.988], [9.88, 9.12, 22.436], [8.585, 7.37, 22.063], [9.508, 3.901, 18.448], [7.438, 2.121, 22.485], [1.428, 2.203, 16.793], [4.365, 7.309, 18.374], [0.748, 9.123, 20.965], [1.667, 5.517, 17.135], [7.112, 3.874, 20.671], [0.405, 7.402, 16.406], [8.262, 9.702, 18.035], [2.42, 4.946, 12.189], [7.108, 7.372, 20.678], [3.334, 3.873, 22.073], [9.88, 5.621, 22.433], [8.584, 3.871, 22.061], [8.355, 5.485, 18.798], [3.199, 8.964, 18.422], [4.631, 5.624, 22.448], [5.755, 9.106, 18.771], [2.188, 5.624, 22.493], [4.392, 3.982, 18.385], [1.778, 2.017, 14.884], [3.865, 0.149, 13.151], [4.633, 9.126, 22.442], [5.994, 5.621, 20.969], [3.218, 0.98, 14.866], [2.691, 9.634, 15.104], [6.731, 3.264, 15.834], [1.324, 5.321, 13.166], [8.89, 1.34, 15.218], [8.233, -0.432, 14.861], [5.726, 4.268, 16.927], [0.222, 3.953, 16.622], [3.619, 9.221, 13.929], [9.538, 4.122, 15.594], [4.025, 6.9, 11.193], [3.396, 6.514, 14.762], [9.886, 10.246, 12.79], [6.111, 9.865, 10.326], [4.358, 2.759, 12.843], [2.754, 3.684, 17.226], [5.8, 0.992, 15.79], [7.291, 6.332, 13.257]]}, "run_times": ["melt and quench of 2 cells with the learned potential PET-MAD, 64 runs (162 atoms): 2,162 to 5,181 s each on 4 vCPUs (AMD EPYC, Intel Xeon).", "r²SCAN relaxation, 127 runs (162 atoms): 99 to 544 s each on 16 vCPUs (AMD EPYC, Intel Xeon).", "HSE06 single point, 4 runs (162 atoms): 390 to 727 s each on 16 vCPUs (AMD EPYC, Intel Xeon)."]}